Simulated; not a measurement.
{"step": "CH3Cl* → CH3* + Cl*", "face": "NiSi₂(111)", "about": "Part of a network of reactions for the thermal atomic layer deposition of NiSi2 on itself. The slab was cut from the crystal at rev-vdW-DF2's lattice (a = 5.437 Å), and is 10.9 Å thick, with its lowest 50% of atoms held and Si outermost. In rev-vdW-DF2 it had the lowest surface energy of 18 endings of 9 low-index faces that aren't polar, each in its smallest cell, at chemical potentials midway between those of the film's equilibria with its two neighbouring solids. In rev-vdW-DF2's tests of this slab with Cl, CO and an adatom, a finer k-mesh than the energies' moved an energy of adsorption by up to 0.02 eV (2.5%), a wider cell (where the site was the same) by 0.009 eV (1.1%), and more held layers by 0.01 eV (1.2%), where the percentages are of those energies' mean size.", "method": "Plane-wave PAW DFT in our DFT code. rev-vdW-DF2 made the structures and vibrations, from starts that learned potentials proposed, and r²SCAN+rVV10, optB88-vdW and RPBE are single points on those structures. optB88-vdW is close kin to rev-vdW-DF2, so their agreement shows little, and RPBE has no dispersion, so it binds large fragments too weakly. A star marks what is adsorbed. Each fragment is alone in its cell on a clean face, where a film that grows is crowded and rough. Energies are electronic, with no zero-point energy unless they say so. The slab is Ni36Si72, with its lowest 54 atoms held, in a cell of 1.15 nm² by 27.5 Å, with a dipole correction. Its k-mesh is 2×2 shifted for structures and 3×3 shifted for energies, which are extrapolated from a Gaussian smearing of 0.2 eV. Each energy had a search for lower electronic states. rev-vdW-DF2's also tested for a magnet, and the other methods have spin only where it found one. Wavenumbers are with the slab held still, so by the reduced mass the stretch of a bond to one of its atoms is too low, by up to about half where that atom is much the lighter. Reactants and products are each at their lowest found, and apart, from runs that aren't among those timed here. Free molecules and solids were relaxed in rev-vdW-DF2 too, in cells and meshes of their own, and each method has one cutoff for them and the slab. Atoms count as bonded within 1.22 times the sum of their covalent radii plus 0.1 Å, and hollows of different stacking aren't told apart.", "search": "The learned potential PET-MAD began 18 scans and 40 guesses with the bonds half made, and refined the lowest, which it also tried at 24 other places. Another learned potential climbed from 32 copies of the lowest tops. DFT tried 1 of the lowest paths, and a lower one may exist. Moves between sites and conformers are taken to be faster than the step. One calculator jumped between all these structures, which is the likely cause of any warning on its trajectory's energy.", "known_errors": ["Against 15 barriers of small molecules on Ru, Rh, Ir and NiAl, derived from measurements (three are those of functionals that match molecular beams, one of them RPBE), the mean absolute error was 0.41 eV (46% of the mean size) in rev-vdW-DF2, 0.50 (55%) in r²SCAN+rVV10, 0.35 (39%) in optB88-vdW and 0.16 (18%) in RPBE. On average rev-vdW-DF2 put the 7 from the gas 0.56 eV (77%) too low, the 5 splittings on the surface 0.29 eV (31%) too low and the 3 recombinations 0.28 eV (22%) too high. In rev-vdW-DF2, 29 differences between them of over 0.2 eV (0.87 on average) were 58% off, and 86% had the right sign. So rev-vdW-DF2 missed our pass mark (0.2 eV and 25%, with differences under 50% off and 85% right in sign). RPBE met it. Trends between faces are barely tested. No measured case had a halogen, a precursor or a large ligand, or was on Mo or a silicide.", "A random 162 steps were searched again on PET-MAD alone, about three times as hard and from another seed. In rev-vdW-DF2 its top was over 0.1 eV lower (about 14% of a typical barrier) in 24, and that much higher in 11. Only 10 of the lower ones were converged saddles that lead to the products, and those were at most 0.5 eV lower.", "As a test of the program alone, VASP made r²SCAN+rVV10 single points on the same structures for 1099 steps of smaller fragments without spin. Its barriers differed from our DFT code's by a mean 0.004 eV (0.6% of their mean size), and by at most 0.03."], "outcome": "The top is a saddle that was converged on DFT's forces, with a negative curvature along its mode. DFT relaxations from its two sides gave the structures before and after it. Those could stop at 0.05 eV/Å, so either may be a shelf and no true minimum.", "top_above_the_reactants_eV": {"rev-vdW-DF2": 0.83, "r²SCAN+rVV10": 0.86, "optB88-vdW": 0.81, "RPBE": 1.07, "range": "0.26 eV, 29% of their mean size (0.05 eV without RPBE)"}, "top_above_the_free_molecule_eV": {"rev-vdW-DF2": 0.57, "r²SCAN+rVV10": 0.6, "optB88-vdW": 0.5, "RPBE": 1.18, "range": "0.68 eV, 95% of their mean size (0.10 eV without RPBE)", "signs": "agree"}, "reaction_energy_eV": {"rev-vdW-DF2": -2.13, "r²SCAN+rVV10": -2.44, "optB88-vdW": -2.15, "RPBE": -1.97, "range": "0.47 eV, 22% of their mean size (0.31 eV without RPBE)", "signs": "agree"}, "rates": {"about": "By transition-state theory, at kT/h over the highest in free energy of the top and the two sides, with no tunnelling, diffusion or count of equivalent paths. Where two fragments meet, a constant is per site, and is to be multiplied by both coverages. The adsorbate's atoms vibrate harmonically on a rigid slab, with imaginary modes and those under 50 cm⁻¹ raised to that, which understates the entropy of what is loosely bound.", "°C": [200, 300, 400], "forward": {"rev-vdW-DF2_zero_point_change_to_the_top_eV": -0.07, "rev-vdW-DF2_prefactor_over_the_top_at_300_°C_per_s": "3.2e+11", "log10_rate_constant_per_s": {"rev-vdW-DF2": [3.4, 4.8, 5.9], "r²SCAN+rVV10": [3.0, 4.5, 5.6], "optB88-vdW": [3.5, 5.0, 6.0], "RPBE": [0.8, 2.7, 4.0], "range": [2.7, 2.3, 2.0], "range_without_RPBE": [0.5, 0.5, 0.4]}}, "backward": {"rev-vdW-DF2_zero_point_change_to_the_top_eV": -0.03, "rev-vdW-DF2_prefactor_over_the_top_at_300_°C_per_s": "1.1e+13", "log10_rate_constant_per_s": {"rev-vdW-DF2": [-18.1, -12.6, -8.8], "r²SCAN+rVV10": [-21.8, -15.7, -11.4], "optB88-vdW": [-18.2, -12.7, -8.8], "RPBE": [-19.1, -13.4, -9.4], "range": [3.7, 3.1, 2.6], "range_without_RPBE": [3.7, 3.1, 2.6]}}, "from_the_gas": {"about": "Of an ideal gas that is trapped at every collision, and then either leaves or takes this step, on 15 sites a nm².", "collisions_per_site_and_s_at_10_Pa": [11000.0, 10000.0, 9500.0], "log10_chance_per_collision": {"rev-vdW-DF2": [-8.7, -7.5, -6.6], "r²SCAN+rVV10": [-9.0, -7.7, -6.8], "optB88-vdW": [-8.0, -6.9, -6.1], "RPBE": [-15.2, -12.8, -11.2], "range": [7.2, 5.9, 5.1], "range_without_RPBE": [1.0, 0.8, 0.7]}}}, "in_rev-vdW-DF2": {"apart": {"CH3Cl*": "no bond to the slab", "CH3*": "C to 1 Si", "Cl*": "Cl to 1 Si"}, "along_the_path": {"before": {"eV_against_the_top_on_the_structures_mesh": -0.82, "parting_C1–Cl5_Å": 1.8, "bonded": "no bond to the slab"}, "top": {"eV_against_the_top_on_the_structures_mesh": 0.0, "parting_C1–Cl5_Å": 2.32, "bonded": "Cl to 1 Si"}, "after": {"eV_against_the_top_on_the_structures_mesh": -2.89, "parting_C1–Cl5_Å": 3.91, "bonded": "C to 1 Si; Cl to 1 Si"}}, "at_the_top": {"bonds_to_the_slab_Å": {"Cl5–Si(s)": [2.25]}, "own_bonds_Å": {"C1–H2": 1.09, "C1–H3": 1.09, "C1–H4": 1.08}, "bader_charge_e": -0.35, "bader_charges_e": {"C1": -0.06, "H2": 0.07, "H3": 0.07, "H4": 0.09, "Cl5": -0.52}, "work_function_eV": {"clean": 4.74, "with_it": 4.42}, "largest_move_of_a_slab_atom_Å": 0.05, "wavenumbers_cm-1": "360i 61 79 107 117 209 261 644 754 904 1335 1376 3000 3167 3225", "structure_Å": "C1 0.00 0.00 2.50; H2 0.29 -0.06 3.55; H3 0.72 0.43 1.81; H4 -0.80 -0.63 2.14; Cl5 -1.37 1.85 2.26; Si(s) -1.27 1.76 0.01"}}, "notes": ["In RPBE the reactant lies above the free molecule at this structure, so that method's rates here mean little.", "No barrier was sought between the gas and its adsorbed state."], "run_times": ["a search for a fragment's poses with the learned potential PET-MAD (113 atoms): 330 s on 16 vCPUs (AMD EPYC).", "a search for a step's saddles with the learned potential PET-MAD (113 atoms): 1,592 s on 16 vCPUs (AMD EPYC).", "rev-vdW-DF2 search for a saddle and its ends in our DFT code, with the learned potential PET-MAD choosing the steps, 2 runs (113 atoms): 574 to 652 s each on 16 vCPUs (AMD EPYC).", "rev-vdW-DF2 relaxation of a slab in our DFT code (108 atoms): 33 s on 16 vCPUs (AMD EPYC).", "rev-vdW-DF2 single point on a slab in our DFT code, with a search for lower electronic states, 3 runs (108 to 113 atoms): 26 to 715 s each on 16 vCPUs (AMD EPYC).", "r²SCAN+rVV10 single point on a slab in our DFT code, with a search for lower electronic states, 2 runs (108 to 113 atoms): 128 to 289 s each on 16 vCPUs (AMD EPYC).", "optB88-vdW single point on a slab in our DFT code, with a search for lower electronic states, 2 runs (108 to 113 atoms): 47 to 54 s each on 16 vCPUs (AMD EPYC).", "RPBE single point on a slab in our DFT code, with a search for lower electronic states, 2 runs (108 to 113 atoms): 45 to 63 s each on 16 vCPUs (AMD EPYC).", "searches for saddles and their ends with a learned potential, and not DFT (113 atoms): 18 s on one shared H100.", "rev-vdW-DF2 force constants of an adsorbate by finite differences in our DFT code (113 atoms): 932 s on 16 vCPUs (AMD EPYC)."]}